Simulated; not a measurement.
{"material": "amorphous SiO₂/largely crystalline HfO₂ with an oxide layer of V, at 3.6×10¹⁴ cations/cm²", "family": "thinner and thicker dipole layers between amorphous silica and largely crystalline hafnia", "design": {"dopant": "V", "codopant": null, "share": 50, "cations": 4}, "added_cations_1e14_per_cm2": {"V": 3.63}, "method": "Learned potentials made this structure. NEP89 quenched the two films, and PET-MAD relaxed them, and then, with every mass set to 25 u, melted the middle of the stack at 5000 K, held it at 3200 K for 4.5 ps, cooled it to 1400 K in 9 ps and then to 100 K, and relaxed it. r²SCAN at 500 eV (PAW, Γ point, dipole correction) then relaxed it for up to 12 steps, towards 0.12 eV/Å. Atoms tagged 0 stayed where the potentials put them, and those tagged 2 moved as one body. The undoped stacks' and crystalline oxides' values were calculated beforehand in the DFT code, with the same PAW files. A threshold shift is the vacuum step of a blank, which is the same stack with a layer of HfO₂, less this stack's. The blank's layer has as many cations as this one. What HSE06 adds to the blank is taken from a blank with eight. No cell was tested for whether bonds still join the silica to the hafnia.", "check_against_measurements": "At this dose the method failed its check. With La, Al and Y, mean shifts from the blank were 0.165 V off, where predicting no shift gives 0.166, though the three came out in the measured order. From the stack with no layer, which wasn't the check's zero, they were 0.05 V off. The measured values were interpolated or scaled from other doses, and the other elements and quantities are unchecked at this one. No measured shift was compared for V.", "limits": "There is no silicon channel, gate metal or fixed charge, and the layer was put at the interface by hand. The potentials have no explicit long-range electrostatics. PET-MAD's energies favour large dipoles more than r²SCAN's do, so it probably exaggerates differences between layers. The slab's free faces can set its gap. The melt's height is fixed by an assumed volume for each oxide, which the added thickness mostly repeats.", "note": "This is one small glass. Its step scatters from glass to glass by 0.6 to 1.2 V, depending on the layer, so only the mean of many is a prediction. A state's shares are as the DFT code divides it among the atoms, and another division would give other shares.", "zero_of_the_shifts": "The blank only adds HfO₂ to HfO₂, which should shift nothing, yet its vacuum step lies 0.21 ± 0.05 V from that of the stack with no layer, for an unknown cause. So the zero of these shifts is unsure by about that much, and those from the blank were mostly more negative than the measured ones. This layer's mean shift is negative from the blank and positive from the stack with no layer, so the calculation doesn't show which way it moves a threshold.", "threshold_shift_of_all_cells_V": {"mean": -0.183, "standard_error": 0.064, "cells": 127, "mean_from_the_stack_with_no_layer": 0.032}, "r2SCAN": {"vacuum_step_hafnia_less_silica_eV": -0.61, "slab_gap_eV": 2.032, "highest_filled_state_shares": {"O": 0.96, "Si": 0.0, "Hf": 0.04, "V": 0.0}, "lowest_empty_state_shares": {"O": 0.25, "Si": 0.0, "Hf": 0.04, "V": 0.71}, "threshold_shift_V": -0.661, "largest_force_left_eV_per_angstrom": 0.23, "dopants": {"V": {"effective_coordination_number": 3.99, "oxygen_bond_angstrom": 1.746, "share_of_its_oxygens_on_Si": 0.22, "share_of_its_oxygens_on_Hf": 0.78}}, "Si_O_Si_bridges": 44, "oxygens_on_one_Si": 8, "O_O_bonds": 0}, "structure_from_the_learned_potentials": {"cell_angstrom": [10.5, 10.5, 28.0], "elements": "O O Si Si O O O O O Si O O O Si Si Si O O Si O Si O O Si O Si O Si O O O O O O O Si Si O Si O Si Si Si O O O Si Si O Si O O O O Si O O Si O O O O O O Si O O O O O Si O Hf O O O O Hf Hf Hf O O O O O Hf O Hf O Hf O O O O Hf Hf O O Hf O O O Hf Hf Hf O O O O Hf O O Hf O O Hf Hf O O O O O O O O Hf O Hf O O O O Hf O O O Hf Hf O Hf O O Hf O O O O V O O V O O O O V O V", "tags": "01011100010100111110101100111011011000000010000101000001101110110101001122121222111121212111222212121112122211222112112212211112111212212221121211111111111111", "positions_angstrom": [[4.548, 9.423, 6.162], [9.844, 3.544, 9.199], [1.286, 8.733, 8.771], [0.651, 2.628, 9.594], [4.66, 3.155, 10.5], [3.326, 0.932, 10.546], [8.358, 1.677, 8.332], [8.595, 7.397, 7.626], [8.01, 4.345, 7.438], [4.237, 6.571, 10.151], [7.079, 8.586, 5.673], [0.368, 1.816, 10.955], [4.397, 6.359, 8.549], [4.321, 5.8, 7.053], [5.307, 8.647, 12.14], [3.202, 0.417, 12.092], [8.567, 4.117, 15.348], [0.362, 7.637, 11.925], [9.894, 6.35, 11.601], [0.946, 1.65, 8.314], [9.325, 7.55, 9.071], [2.76, 8.645, 8.084], [5.844, 1.164, 9.514], [4.51, 4.183, 11.718], [8.089, 6.135, 5.446], [7.242, 4.876, 6.093], [7.918, 0.739, 11.272], [4.362, 1.824, 9.654], [4.566, 10.08, 12.364], [6.336, 0.711, 5.19], [4.67, 8.013, 10.761], [2.931, 4.377, 12.089], [6.229, 2.314, 7.23], [4.881, 7.809, 13.498], [3.66, 8.635, 18.369], [0.662, 1.818, 6.704], [0.393, 9.435, 6.096], [3.767, 2.085, 8.164], [6.037, 2.273, 5.632], [2.039, 2.406, 6.128], [8.977, 3.139, 7.901], [6.831, 1.205, 8.23], [0.713, 9.195, 11.685], [0.237, 0.528, 5.798], [6.647, 10.227, 7.609], [4.456, 2.57, 5.491], [3.451, 2.866, 6.747], [8.196, 9.646, 11.173], [1.895, 8.942, 5.655], [1.938, 4.896, 10.91], [9.952, 2.892, 6.619], [6.951, 3.549, 5.121], [3.434, 4.455, 7.029], [9.718, 8.455, 5.503], [8.378, 7.651, 6.038], [9.438, 3.462, 12.929], [1.854, 3.713, 9.794], [3.227, 8.516, 6.51], [9.708, 9.821, 11.986], [2.652, 6.256, 10.378], [1.836, 10.084, 12.448], [3.613, 6.975, 6.182], [1.684, 6.983, 19.233], [5.104, 5.551, 11.092], [6.135, 9.835, 6.112], [8.995, 6.474, 10.247], [0.512, 7.299, 8.948], [8.708, 8.939, 9.78], [0.296, 9.447, 7.71], [5.799, 5.492, 6.486], [3.743, 8.066, 14.694], [1.236, 9.458, 10.179], [1.62, 0.131, 21.35], [5.454, 8.886, 20.87], [9.541, 3.949, 18.381], [0.251, 0.135, 22.822], [1.278, 5.674, 17.045], [9.457, 1.881, 22.45], [1.619, 7.131, 21.348], [9.457, 8.88, 22.452], [9.623, 1.002, 14.144], [5.164, 3.677, 13.118], [6.892, 0.072, 19.252], [3.167, 1.688, 13.134], [5.5, 7.134, 22.829], [2.788, 4.01, 17.427], [8.311, 0.131, 22.878], [5.718, 5.289, 18.681], [2.732, 1.881, 21.066], [0.018, 5.717, 18.753], [4.438, 3.404, 18.366], [1.398, 0.304, 19.071], [0.252, 7.134, 22.823], [8.311, 3.632, 22.877], [4.204, 8.88, 22.454], [6.868, 7.132, 21.355], [9.25, 7.16, 18.635], [0.204, 5.387, 20.865], [9.443, 1.546, 12.296], [7.98, 1.882, 21.066], [0.314, 5.463, 14.5], [6.644, 7.062, 19.22], [8.004, 3.402, 17.185], [1.619, 3.632, 21.349], [2.524, 10.363, 17.468], [8.311, 7.13, 22.879], [5.5, 0.133, 22.827], [7.98, 5.382, 21.066], [9.65, 1.679, 17.179], [10.027, 0.169, 15.846], [7.982, 8.881, 21.066], [5.5, 3.633, 22.829], [4.204, 5.381, 22.455], [7.327, 9.776, 14.809], [2.026, 2.145, 17.409], [4.204, 1.88, 22.455], [5.81, 10.44, 16.097], [8.965, 9.446, 17.19], [0.205, 8.886, 20.866], [5.454, 5.386, 20.871], [2.242, 8.018, 14.031], [0.251, 3.633, 22.821], [3.059, 3.632, 22.877], [1.429, 0.172, 15.877], [4.169, 9.457, 15.457], [5.67, 1.763, 18.754], [3.831, 5.819, 18.102], [6.869, 0.13, 21.355], [4.455, 0.594, 17.596], [6.793, 1.73, 17.04], [6.844, 3.492, 19.201], [3.059, 0.131, 22.877], [1.085, 7.186, 15.407], [0.204, 1.886, 20.864], [2.733, 8.882, 21.062], [6.63, 8.798, 17.023], [9.456, 5.381, 22.451], [6.868, 3.632, 21.355], [5.453, 1.887, 20.871], [0.448, 2.137, 18.656], [3.412, 3.54, 15.438], [3.058, 7.131, 22.876], [7.799, 8.695, 18.695], [2.732, 5.382, 21.064], [0.456, 5.146, 11.448], [3.364, 6.974, 15.881], [5.234, 1.571, 14.854], [8.121, 8.482, 15.669], [6.759, 4.919, 17.098], [8.849, 6.053, 12.817], [9.349, 4.778, 13.99], [9.948, 8.483, 15.141], [6.933, 8.839, 11.853], [7.716, 6.994, 15.314], [1.512, 3.864, 19.164], [2.801, 7.333, 17.9], [1.588, 8.4, 17.016], [4.182, 2.655, 14.208]]}, "structure_after_r2SCAN": {"cell_angstrom": [10.5, 10.5, 28.0], "elements": "O O Si Si O O O O O Si O O O Si Si Si O O Si O Si O O Si O Si O Si O O O O O O O Si Si O Si O Si Si Si O O O Si Si O Si O O O O Si O O Si O O O O O O Si O O O O O Si O Hf O O O O Hf Hf Hf O O O O O Hf O Hf O Hf O O O O Hf Hf O O Hf O O O Hf Hf Hf O O O O Hf O O Hf O O Hf Hf O O O O O O O O Hf O Hf O O O O Hf O O O Hf Hf O Hf O O Hf O O O O V O O V O O O O V O V", "tags": "01011100010100111110101100111011011000000010000101000001101110110101001122121222111121212111222212121112122211222112112212211112111212212221121211111111111111", "positions_angstrom": [[4.548, 9.423, 6.162], [9.862, 3.548, 9.188], [1.286, 8.733, 8.771], [0.696, 2.672, 9.574], [4.71, 3.214, 10.341], [3.415, 0.933, 10.583], [8.358, 1.677, 8.332], [8.595, 7.397, 7.626], [8.01, 4.345, 7.438], [4.323, 6.559, 10.142], [7.079, 8.586, 5.673], [0.49, 1.896, 10.971], [4.397, 6.359, 8.549], [4.321, 5.8, 7.053], [5.552, 8.599, 11.976], [3.36, 0.318, 12.09], [9.458, 3.858, 15.454], [0.506, 7.64, 11.868], [9.996, 6.372, 11.58], [0.946, 1.65, 8.314], [9.343, 7.576, 9.064], [2.76, 8.645, 8.084], [5.866, 1.14, 9.52], [4.623, 4.144, 11.635], [8.089, 6.135, 5.446], [7.242, 4.876, 6.093], [8.095, 0.835, 11.256], [4.393, 1.819, 9.63], [4.695, 9.938, 12.3], [6.336, 0.711, 5.19], [4.858, 8.002, 10.624], [3.048, 4.312, 12.042], [6.229, 2.314, 7.23], [5.371, 7.655, 13.303], [4.404, 8.222, 18.079], [0.662, 1.818, 6.704], [0.393, 9.435, 6.096], [3.767, 2.085, 8.164], [6.037, 2.273, 5.632], [2.039, 2.406, 6.128], [8.977, 3.139, 7.901], [6.831, 1.205, 8.23], [0.826, 9.201, 11.663], [0.237, 0.528, 5.798], [6.647, 10.227, 7.609], [4.456, 2.57, 5.491], [3.451, 2.866, 6.747], [8.381, 9.75, 11.101], [1.895, 8.942, 5.655], [2.034, 4.889, 10.89], [9.952, 2.892, 6.619], [6.951, 3.549, 5.121], [3.434, 4.455, 7.029], [9.718, 8.455, 5.503], [8.378, 7.651, 6.038], [9.43, 3.538, 12.937], [1.913, 3.749, 9.727], [3.227, 8.516, 6.51], [9.841, 9.847, 11.957], [2.746, 6.278, 10.431], [1.971, 10.038, 12.452], [3.613, 6.975, 6.182], [2.484, 6.549, 19.015], [5.198, 5.547, 11.079], [6.135, 9.835, 6.112], [9.021, 6.54, 10.272], [0.512, 7.299, 8.948], [8.852, 9.031, 9.704], [0.296, 9.447, 7.71], [5.799, 5.492, 6.486], [4.276, 7.851, 14.513], [1.319, 9.494, 10.154], [2.478, -0.307, 21.135], [6.313, 8.447, 20.655], [10.339, 3.524, 18.281], [1.11, -0.303, 22.607], [1.981, 5.311, 16.82], [10.315, 1.442, 22.235], [2.477, 6.693, 21.133], [10.315, 8.441, 22.237], [10.08, 0.967, 14.096], [5.444, 3.511, 12.891], [7.7, -0.342, 19.033], [3.491, 1.542, 13.182], [6.358, 6.696, 22.614], [3.549, 3.613, 17.313], [9.17, -0.308, 22.663], [6.453, 4.864, 18.468], [3.59, 1.443, 20.851], [0.779, 5.319, 18.553], [5.191, 2.998, 18.247], [2.227, -0.113, 18.85], [1.111, 6.696, 22.608], [9.17, 3.193, 22.662], [5.062, 8.441, 22.238], [7.727, 6.693, 21.14], [10.034, 6.782, 18.428], [1.063, 4.949, 20.65], [9.605, 1.644, 12.338], [8.838, 1.443, 20.851], [0.737, 5.379, 14.222], [7.428, 6.622, 18.976], [8.784, 2.953, 17.117], [2.478, 3.193, 21.134], [3.255, 9.997, 17.168], [9.169, 6.692, 22.664], [6.358, -0.305, 22.612], [8.839, 4.944, 20.85], [10.354, 1.244, 17.1], [10.676, -0.119, 15.608], [8.841, 8.442, 20.851], [6.359, 3.195, 22.614], [5.062, 4.942, 22.24], [7.949, 9.304, 14.546], [2.776, 1.736, 17.185], [5.063, 1.442, 22.24], [6.514, 10.107, 15.864], [9.628, 9.065, 16.923], [1.063, 8.447, 20.651], [6.312, 4.948, 20.656], [2.776, 7.851, 13.869], [1.11, 3.194, 22.606], [3.917, 3.194, 22.662], [2.067, -0.152, 15.633], [4.734, 9.187, 15.356], [6.437, 1.323, 18.561], [4.607, 5.441, 17.796], [7.727, -0.308, 21.14], [5.206, 0.203, 17.412], [7.521, 1.279, 16.797], [7.652, 3.031, 18.987], [3.918, -0.308, 22.662], [1.704, 6.915, 15.236], [1.063, 1.448, 20.649], [3.591, 8.443, 20.847], [7.333, 8.401, 16.767], [10.314, 4.943, 22.236], [7.726, 3.193, 21.14], [6.311, 1.448, 20.656], [1.241, 1.704, 18.481], [4.157, 3.218, 15.347], [3.917, 6.693, 22.661], [8.52, 8.266, 18.472], [3.59, 4.943, 20.849], [0.539, 5.152, 11.376], [3.955, 6.67, 15.619], [5.886, 1.216, 14.539], [8.814, 8.101, 15.473], [7.455, 4.432, 16.903], [9.039, 6.098, 12.84], [9.644, 4.846, 14.067], [10.589, 8.287, 14.889], [7.123, 8.909, 11.693], [8.764, 6.468, 15.293], [2.316, 3.44, 18.97], [3.517, 6.938, 17.638], [2.241, 8.063, 16.856], [4.769, 2.352, 14.055]]}, "run_times": ["melt and quench of 2 cells with the learned potential PET-MAD, 64 runs (158 atoms): 4,164 to 5,514 s each on 4 vCPUs (AMD EPYC).", "r²SCAN relaxation, 128 runs (158 atoms): 107 to 878 s each on 16 vCPUs (AMD EPYC, Intel Xeon).", "HSE06 single point, 4 runs (158 atoms): 490 to 1,251 s each on 16 vCPUs (AMD EPYC, Intel Xeon)."]}